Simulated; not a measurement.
{"formula": "K2FeCl5·H2O", "space_group": "Pnma", "property": "infrared spectrum", "method": {"name": "r²SCAN+U (U = 2.5 eV on Fe), from the harmonic vibrations at Γ and the Born charges, with those charges from Berry phases, and with the electronic permittivity in HSE06", "program": "dft", "known_error": "In our tests of r²SCAN on 200 measured infrared and Raman lines of 41 crystals, half of the frequencies were within 1.6% and nine in ten within 7%, soft ones worst, but no intensity was compared with a measurement; none of those tests was on a magnet."}, "notes": ["In our tests HSE06's electronic permittivity was 5% below the measured one in MnO, and 7 to 25% below PBEsol+U's in four oxides.", "By symmetry, the optical modes are 19Ag + 14B1g + 19B2g + 14B3g, seen in Raman spectra alone; 18B1u + 13B2u + 18B3u, seen in infrared spectra alone; and 14Au, seen in neither.", "Only a few kinds of bond are examined in naming a mode's motion, so it may also stretch others.", "The lines are at their harmonic, transverse frequencies. Stability away from Γ wasn't calculated. Intensities are areas, averaged over directions and for a mole of the formula as it's written. A relative one has the largest as 100, and is null where symmetry forbids the line. Brackets give the direction of the field that is absorbed. Only the main shares of the kinetic energy are given.", "Harmonic stretches of bonds to H lie several per cent above the real ones.", "The remaining notes are on the crystal's structure and ground state.", "In our tests on five chlorides and bromides, the gap in r²SCAN with a U was up to 1.5 eV too narrow.", "r²SCAN+U can choose the wrong magnetic order, or give one to a crystal that really has none."], "values": {"infrared_active_lines": 49, "strongest_line_cm-1": 3492, "its_intensity_km_per_mol": 3042, "total_intensity_km_per_mol": 6569, "highest_polar_longitudinal_frequency_cm-1": 3524, "lines": [{"frequency_cm-1": 33, "symmetry": "B3g", "relative_intensity": null, "raman_active": true, "kinetic_energy": "Cl 78%, K 21%"}, {"frequency_cm-1": 33, "symmetry": "B1g", "relative_intensity": null, "raman_active": true, "kinetic_energy": "Cl 88%"}, {"frequency_cm-1": 43, "symmetry": "Ag", "relative_intensity": null, "raman_active": true, "kinetic_energy": "Cl 49%, K 37%"}, {"frequency_cm-1": 45, "symmetry": "B3u (∥ a)", "relative_intensity": 0, "raman_active": false, "kinetic_energy": "Cl 58%, Fe 24%"}, {"frequency_cm-1": 48, "symmetry": "Au", "relative_intensity": null, "raman_active": false, "kinetic_energy": "Cl 51%, Fe 23%, K 18%"}, {"frequency_cm-1": 54, "symmetry": "Ag", "relative_intensity": null, "raman_active": true, "kinetic_energy": "Cl 56%, Fe 17%, K 16%"}, {"frequency_cm-1": 55, "symmetry": "B2g", "relative_intensity": null, "raman_active": true, "kinetic_energy": "Cl 59%, K 18%"}, {"frequency_cm-1": 55, "symmetry": "Au", "relative_intensity": null, "raman_active": false, "kinetic_energy": "Cl 96%"}, {"frequency_cm-1": 59, "symmetry": "B1u (∥ c)", "relative_intensity": 0, "raman_active": false, "kinetic_energy": "Cl 67%, K 21%"}, {"frequency_cm-1": 60, "symmetry": "B3g", "relative_intensity": null, "raman_active": true, "kinetic_energy": "K 54%, Cl 33%"}, {"frequency_cm-1": 62, "symmetry": "B2g", "relative_intensity": null, "raman_active": true, "kinetic_energy": "Cl 74%"}, {"frequency_cm-1": 62, "symmetry": "Au", "relative_intensity": null, "raman_active": false, "kinetic_energy": "K 96%"}, {"frequency_cm-1": 64, "symmetry": "B3u (∥ a)", "relative_intensity": 2, "raman_active": false, "kinetic_energy": "Cl 49%, K 44%"}, {"frequency_cm-1": 64, "symmetry": "B2u (∥ b)", "relative_intensity": 0, "raman_active": false, "kinetic_energy": "K 94%"}, {"frequency_cm-1": 65, "symmetry": "B2u (∥ b)", "relative_intensity": 0, "raman_active": false, "kinetic_energy": "Cl 97%"}, {"frequency_cm-1": 65, "symmetry": "B1u (∥ c)", "relative_intensity": 0, "raman_active": false, "kinetic_energy": "Cl 63%, Fe 25%"}, {"frequency_cm-1": 65, "symmetry": "B1g", "relative_intensity": null, "raman_active": true, "kinetic_energy": "K 94%"}, {"frequency_cm-1": 71, "symmetry": "B3g", "relative_intensity": null, "raman_active": true, "kinetic_energy": "Cl 61%, K 35%"}, {"frequency_cm-1": 76, "symmetry": "B1g", "relative_intensity": null, "raman_active": true, "kinetic_energy": "Cl 68%, K 23%"}, {"frequency_cm-1": 79, "symmetry": "Ag", "relative_intensity": null, "raman_active": true, "kinetic_energy": "K 62%, Cl 31%"}, {"frequency_cm-1": 79, "symmetry": "B2g", "relative_intensity": null, "raman_active": true, "kinetic_energy": "Cl 52%, Fe 28%, K 15%"}, {"frequency_cm-1": 80, "symmetry": "Ag", "relative_intensity": null, "raman_active": true, "kinetic_energy": "Cl 42%, K 40%"}, {"frequency_cm-1": 80, "symmetry": "B2u (∥ b)", "relative_intensity": 0, "raman_active": false, "kinetic_energy": "K 56%, Cl 31%"}, {"frequency_cm-1": 80, "symmetry": "B3g", "relative_intensity": null, "raman_active": true, "kinetic_energy": "K 52%, Cl 39%"}, {"frequency_cm-1": 82, "symmetry": "B3u (∥ a)", "relative_intensity": 0, "raman_active": false, "kinetic_energy": "Cl 66%, K 30%"}, {"frequency_cm-1": 82, "symmetry": "Au", "relative_intensity": null, "raman_active": false, "kinetic_energy": "K 63%, Cl 32%"}, {"frequency_cm-1": 83, "symmetry": "B1u (∥ c)", "relative_intensity": 0, "raman_active": false, "kinetic_energy": "K 72%, Cl 23%"}, {"frequency_cm-1": 86, "symmetry": "Au", "relative_intensity": null, "raman_active": false, "kinetic_energy": "K 64%, Cl 29%"}, {"frequency_cm-1": 86, "symmetry": "B1g", "relative_intensity": null, "raman_active": true, "kinetic_energy": "K 68%, Cl 25%"}, {"frequency_cm-1": 86, "symmetry": "B2u (∥ b)", "relative_intensity": 0, "raman_active": false, "kinetic_energy": "K 50%, Cl 50%"}, {"frequency_cm-1": 89, "symmetry": "B2g", "relative_intensity": null, "raman_active": true, "kinetic_energy": "K 76%, Cl 16%"}, {"frequency_cm-1": 90, "symmetry": "B1u (∥ c)", "relative_intensity": 0, "raman_active": false, "kinetic_energy": "K 59%, Cl 35%"}, {"frequency_cm-1": 93, "symmetry": "B1g", "relative_intensity": null, "raman_active": true, "kinetic_energy": "Cl 61%, Fe 22%, K 17%"}, {"frequency_cm-1": 94, "symmetry": "B3g", "relative_intensity": null, "raman_active": true, "kinetic_energy": "K 62%, Cl 33%"}, {"frequency_cm-1": 95, "symmetry": "B3u (∥ a)", "relative_intensity": 0, "raman_active": false, "kinetic_energy": "K 52%, Cl 41%"}, {"frequency_cm-1": 96, "symmetry": "Ag", "relative_intensity": null, "raman_active": true, "kinetic_energy": "K 54%, Cl 40%"}, {"frequency_cm-1": 96, "symmetry": "B2g", "relative_intensity": null, "raman_active": true, "kinetic_energy": "K 78%, Cl 17%"}, {"frequency_cm-1": 100, "symmetry": "B1g", "relative_intensity": null, "raman_active": true, "kinetic_energy": "K 79%, Cl 17%"}, {"frequency_cm-1": 102, "symmetry": "B1u (∥ c)", "relative_intensity": 2, "raman_active": false, "kinetic_energy": "K 62%, Cl 35%"}, {"frequency_cm-1": 102, "symmetry": "Au", "relative_intensity": null, "raman_active": false, "kinetic_energy": "Cl 55%, K 45%"}, {"frequency_cm-1": 104, "symmetry": "Ag", "relative_intensity": null, "raman_active": true, "kinetic_energy": "K 54%, Cl 45%"}, {"frequency_cm-1": 104, "symmetry": "B2u (∥ b)", "relative_intensity": 2, "raman_active": false, "kinetic_energy": "K 60%, Cl 35%"}, {"frequency_cm-1": 107, "symmetry": "B3g", "relative_intensity": null, "raman_active": true, "kinetic_energy": "K 59%, Cl 36%"}, {"frequency_cm-1": 112, "symmetry": "B3u (∥ a)", "relative_intensity": 0, "raman_active": false, "kinetic_energy": "Cl 51%, K 41%"}, {"frequency_cm-1": 117, "symmetry": "Ag", "relative_intensity": null, "raman_active": true, "kinetic_energy": "Cl 63%, K 25%"}, {"frequency_cm-1": 117, "symmetry": "B2g", "relative_intensity": null, "raman_active": true, "kinetic_energy": "Cl 87%"}, {"frequency_cm-1": 117, "symmetry": "B1u (∥ c)", "relative_intensity": 0, "raman_active": false, "kinetic_energy": "Cl 55%, K 41%"}, {"frequency_cm-1": 120, "symmetry": "B3u (∥ a)", "relative_intensity": 0, "raman_active": false, "kinetic_energy": "K 87%"}, {"frequency_cm-1": 121, "symmetry": "B2g", "relative_intensity": null, "raman_active": true, "kinetic_energy": "K 60%, Cl 34%"}, {"frequency_cm-1": 126, "symmetry": "Ag", "relative_intensity": null, "raman_active": true, "kinetic_energy": "Cl 79%"}, {"frequency_cm-1": 127, "symmetry": "B1g", "relative_intensity": null, "raman_active": true, "kinetic_energy": "Cl 89%"}, {"frequency_cm-1": 131, "symmetry": "B3u (∥ a)", "relative_intensity": 0, "raman_active": false, "kinetic_energy": "Cl 82%"}, {"frequency_cm-1": 133, "symmetry": "B3g", "relative_intensity": null, "raman_active": true, "kinetic_energy": "Cl 80%"}, {"frequency_cm-1": 135, "symmetry": "B2g", "relative_intensity": null, "raman_active": true, "kinetic_energy": "Cl 65%, K 24%"}, {"frequency_cm-1": 135, "symmetry": "B1u (∥ c)", "relative_intensity": 0, "raman_active": false, "kinetic_energy": "Cl 76%"}, {"frequency_cm-1": 136, "symmetry": "Au", "relative_intensity": null, "raman_active": false, "kinetic_energy": "Cl 86%"}, {"frequency_cm-1": 140, "symmetry": "B2u (∥ b)", "relative_intensity": 1, "raman_active": false, "kinetic_energy": "Cl 87%"}, {"frequency_cm-1": 156, "symmetry": "B2u (∥ b)", "relative_intensity": 0, "raman_active": false, "kinetic_energy": "Cl 92%"}, {"frequency_cm-1": 161, "symmetry": "Au", "relative_intensity": null, "raman_active": false, "kinetic_energy": "Cl 97%"}, {"frequency_cm-1": 165, "symmetry": "B3g", "relative_intensity": null, "raman_active": true, "kinetic_energy": "Cl 88%"}, {"frequency_cm-1": 166, "symmetry": "B1g", "relative_intensity": null, "raman_active": true, "kinetic_energy": "Cl 95%"}, {"frequency_cm-1": 167, "symmetry": "Ag", "relative_intensity": null, "raman_active": true, "kinetic_energy": "Cl 68%, Fe 26%"}, {"frequency_cm-1": 167, "symmetry": "Au", "relative_intensity": null, "raman_active": false, "kinetic_energy": "Cl 81%"}, {"frequency_cm-1": 167, "symmetry": "B2u (∥ b)", "relative_intensity": 1, "raman_active": false, "kinetic_energy": "Cl 82%"}, {"frequency_cm-1": 170, "symmetry": "B3u (∥ a)", "relative_intensity": 2, "raman_active": false, "kinetic_energy": "Cl 70%, Fe 25%"}, {"frequency_cm-1": 171, "symmetry": "B1u (∥ c)", "relative_intensity": 0, "raman_active": false, "kinetic_energy": "Cl 83%"}, {"frequency_cm-1": 172, "symmetry": "B2g", "relative_intensity": null, "raman_active": true, "kinetic_energy": "Cl 70%, Fe 22%"}, {"frequency_cm-1": 174, "symmetry": "Ag", "relative_intensity": null, "raman_active": true, "kinetic_energy": "Cl 75%, Fe 20%"}, {"frequency_cm-1": 177, "symmetry": "B3u (∥ a)", "relative_intensity": 0, "raman_active": false, "kinetic_energy": "Cl 67%, Fe 28%"}, {"frequency_cm-1": 179, "symmetry": "B2g", "relative_intensity": null, "raman_active": true, "kinetic_energy": "Cl 85%"}, {"frequency_cm-1": 179, "symmetry": "B3g", "relative_intensity": null, "raman_active": true, "kinetic_energy": "Cl 70%, Fe 20%"}, {"frequency_cm-1": 182, "symmetry": "B1g", "relative_intensity": null, "raman_active": true, "kinetic_energy": "Cl 69%, Fe 20%"}, {"frequency_cm-1": 183, "symmetry": "B1u (∥ c)", "relative_intensity": 1, "raman_active": false, "kinetic_energy": "Cl 76%, Fe 20%"}, {"frequency_cm-1": 186, "symmetry": "Ag", "relative_intensity": null, "raman_active": true, "kinetic_energy": "Cl 79%, O 18%"}, {"frequency_cm-1": 187, "symmetry": "B2g", "relative_intensity": null, "raman_active": true, "kinetic_energy": "Cl 70%, O 22%"}, {"frequency_cm-1": 194, "symmetry": "B1u (∥ c)", "relative_intensity": 0, "raman_active": false, "kinetic_energy": "O 47%, Cl 32%, Fe 16%"}, {"frequency_cm-1": 196, "symmetry": "B3u (∥ a)", "relative_intensity": 0, "raman_active": false, "kinetic_energy": "O 56%, Cl 31%", "motion": "shifts H₂O groups"}, {"frequency_cm-1": 198, "symmetry": "B1u (∥ c)", "relative_intensity": 0, "raman_active": false, "kinetic_energy": "Cl 87%"}, {"frequency_cm-1": 201, "symmetry": "Ag", "relative_intensity": null, "raman_active": true, "kinetic_energy": "Cl 48%, O 41%"}, {"frequency_cm-1": 202, "symmetry": "B2g", "relative_intensity": null, "raman_active": true, "kinetic_energy": "Cl 50%, O 35%"}, {"frequency_cm-1": 207, "symmetry": "B3u (∥ a)", "relative_intensity": 0, "raman_active": false, "kinetic_energy": "Cl 94%"}, {"frequency_cm-1": 221, "symmetry": "B2u (∥ b)", "relative_intensity": 0, "raman_active": false, "kinetic_energy": "O 46%, Fe 34%", "motion": "shifts H₂O groups"}, {"frequency_cm-1": 222, "symmetry": "Au", "relative_intensity": null, "raman_active": false, "kinetic_energy": "O 45%, Fe 33%", "motion": "shifts H₂O groups"}, {"frequency_cm-1": 224, "symmetry": "B3g", "relative_intensity": null, "raman_active": true, "kinetic_energy": "O 58%, Cl 31%", "motion": "shifts H₂O groups"}, {"frequency_cm-1": 224, "symmetry": "B1g", "relative_intensity": null, "raman_active": true, "kinetic_energy": "O 57%, Cl 32%", "motion": "shifts H₂O groups"}, {"frequency_cm-1": 225, "symmetry": "B2g", "relative_intensity": null, "raman_active": true, "kinetic_energy": "Cl 79%"}, {"frequency_cm-1": 228, "symmetry": "Ag", "relative_intensity": null, "raman_active": true, "kinetic_energy": "Cl 84%"}, {"frequency_cm-1": 243, "symmetry": "B1u (∥ c)", "relative_intensity": 3, "raman_active": false, "kinetic_energy": "Cl 69%, Fe 18%"}, {"frequency_cm-1": 254, "symmetry": "B3u (∥ a)", "relative_intensity": 3, "raman_active": false, "kinetic_energy": "Cl 79%, Fe 15%"}, {"frequency_cm-1": 258, "symmetry": "B3u (∥ a)", "relative_intensity": 2, "raman_active": false, "kinetic_energy": "Cl 57%, Fe 42%"}, {"frequency_cm-1": 258, "symmetry": "Ag", "relative_intensity": null, "raman_active": true, "kinetic_energy": "Cl 56%, Fe 42%"}, {"frequency_cm-1": 270, "symmetry": "B1u (∥ c)", "relative_intensity": 5, "raman_active": false, "kinetic_energy": "Cl 58%, Fe 40%"}, {"frequency_cm-1": 271, "symmetry": "B2g", "relative_intensity": null, "raman_active": true, "kinetic_energy": "Cl 57%, Fe 40%"}, {"frequency_cm-1": 271, "symmetry": "Au", "relative_intensity": null, "raman_active": false, "kinetic_energy": "Cl 62%, Fe 30%"}, {"frequency_cm-1": 272, "symmetry": "B2u (∥ b)", "relative_intensity": 12, "raman_active": false, "kinetic_energy": "Cl 62%, Fe 29%"}, {"frequency_cm-1": 277, "symmetry": "B3g", "relative_intensity": null, "raman_active": true, "kinetic_energy": "Cl 51%, Fe 46%"}, {"frequency_cm-1": 277, "symmetry": "B1g", "relative_intensity": null, "raman_active": true, "kinetic_energy": "Cl 50%, Fe 47%"}, {"frequency_cm-1": 290, "symmetry": "B3u (∥ a)", "relative_intensity": 1, "raman_active": false, "kinetic_energy": "Cl 87%"}, {"frequency_cm-1": 292, "symmetry": "Ag", "relative_intensity": null, "raman_active": true, "kinetic_energy": "Cl 79%, Fe 20%"}, {"frequency_cm-1": 293, "symmetry": "B1u (∥ c)", "relative_intensity": 0, "raman_active": false, "kinetic_energy": "Cl 84%"}, {"frequency_cm-1": 299, "symmetry": "B2g", "relative_intensity": null, "raman_active": true, "kinetic_energy": "Cl 77%, Fe 18%"}, {"frequency_cm-1": 410, "symmetry": "B3u (∥ a)", "relative_intensity": 3, "raman_active": false, "kinetic_energy": "O 74%, Fe 16%", "motion": "shifts H₂O groups"}, {"frequency_cm-1": 417, "symmetry": "Ag", "relative_intensity": null, "raman_active": true, "kinetic_energy": "O 71%", "motion": "shifts H₂O groups"}, {"frequency_cm-1": 424, "symmetry": "B1u (∥ c)", "relative_intensity": 0, "raman_active": false, "kinetic_energy": "O 66%, Fe 22%", "motion": "shifts H₂O groups"}, {"frequency_cm-1": 430, "symmetry": "B2g", "relative_intensity": null, "raman_active": true, "kinetic_energy": "O 65%, Fe 20%", "motion": "shifts H₂O groups"}, {"frequency_cm-1": 470, "symmetry": "B3g", "relative_intensity": null, "raman_active": true, "kinetic_energy": "H 99%", "motion": "turns H₂O groups"}, {"frequency_cm-1": 470, "symmetry": "B1g", "relative_intensity": null, "raman_active": true, "kinetic_energy": "H 99%", "motion": "turns H₂O groups"}, {"frequency_cm-1": 477, "symmetry": "Au", "relative_intensity": null, "raman_active": false, "kinetic_energy": "H 98%", "motion": "turns H₂O groups"}, {"frequency_cm-1": 477, "symmetry": "B2u (∥ b)", "relative_intensity": 0, "raman_active": false, "kinetic_energy": "H 98%", "motion": "turns H₂O groups"}, {"frequency_cm-1": 531, "symmetry": "Ag", "relative_intensity": null, "raman_active": true, "kinetic_energy": "H 92%", "motion": "turns H₂O groups"}, {"frequency_cm-1": 532, "symmetry": "B2g", "relative_intensity": null, "raman_active": true, "kinetic_energy": "H 93%", "motion": "turns H₂O groups"}, {"frequency_cm-1": 540, "symmetry": "B3u (∥ a)", "relative_intensity": 7, "raman_active": false, "kinetic_energy": "H 92%", "motion": "turns H₂O groups"}, {"frequency_cm-1": 550, "symmetry": "B1u (∥ c)", "relative_intensity": 2, "raman_active": false, "kinetic_energy": "H 92%", "motion": "turns H₂O groups"}, {"frequency_cm-1": 676, "symmetry": "B2u (∥ b)", "relative_intensity": 0, "raman_active": false, "kinetic_energy": "H 91%", "motion": "turns H₂O groups"}, {"frequency_cm-1": 676, "symmetry": "Au", "relative_intensity": null, "raman_active": false, "kinetic_energy": "H 91%", "motion": "turns H₂O groups"}, {"frequency_cm-1": 677, "symmetry": "B3g", "relative_intensity": null, "raman_active": true, "kinetic_energy": "H 92%", "motion": "turns H₂O groups"}, {"frequency_cm-1": 677, "symmetry": "B1g", "relative_intensity": null, "raman_active": true, "kinetic_energy": "H 92%", "motion": "turns H₂O groups"}, {"frequency_cm-1": 1607, "symmetry": "B3u (∥ a)", "relative_intensity": 2, "raman_active": false, "kinetic_energy": "H 93%", "motion": "bends H₂O groups"}, {"frequency_cm-1": 1607, "symmetry": "B1u (∥ c)", "relative_intensity": 3, "raman_active": false, "kinetic_energy": "H 92%", "motion": "bends H₂O groups"}, {"frequency_cm-1": 1612, "symmetry": "B2g", "relative_intensity": null, "raman_active": true, "kinetic_energy": "H 93%", "motion": "bends H₂O groups"}, {"frequency_cm-1": 1613, "symmetry": "Ag", "relative_intensity": null, "raman_active": true, "kinetic_energy": "H 93%", "motion": "bends H₂O groups"}, {"frequency_cm-1": 3443, "symmetry": "Ag", "relative_intensity": null, "raman_active": true, "kinetic_energy": "H 96%", "motion": "stretches O–H symmetrically"}, {"frequency_cm-1": 3444, "symmetry": "B2g", "relative_intensity": null, "raman_active": true, "kinetic_energy": "H 96%", "motion": "stretches O–H symmetrically"}, {"frequency_cm-1": 3463, "symmetry": "B3u (∥ a)", "relative_intensity": 20, "raman_active": false, "kinetic_energy": "H 96%", "motion": "stretches O–H symmetrically"}, {"frequency_cm-1": 3466, "symmetry": "B1u (∥ c)", "relative_intensity": 35, "raman_active": false, "kinetic_energy": "H 96%", "motion": "stretches O–H symmetrically"}, {"frequency_cm-1": 3492, "symmetry": "B2u (∥ b)", "relative_intensity": 100, "raman_active": false, "kinetic_energy": "H 92%", "motion": "stretches O–H antisymmetrically"}, {"frequency_cm-1": 3492, "symmetry": "Au", "relative_intensity": null, "raman_active": false, "kinetic_energy": "H 92%", "motion": "stretches O–H antisymmetrically"}, {"frequency_cm-1": 3495, "symmetry": "B3g", "relative_intensity": null, "raman_active": true, "kinetic_energy": "H 92%", "motion": "stretches O–H antisymmetrically"}, {"frequency_cm-1": 3496, "symmetry": "B1g", "relative_intensity": null, "raman_active": true, "kinetic_energy": "H 92%", "motion": "stretches O–H antisymmetrically"}]}, "structure": {"cell": {"a": 13.613, "b": 9.428, "c": 7.325}, "sites": [["K", "8d", 0.1497, 0.0022, 0.1304], ["Fe", "4c", 0.3906, 0.25, 0.1947], ["O", "4c", 0.0167, 0.25, 0.4608], ["H", "8d", 0.0371, 0.1664, 0.5301], ["Cl", "4c", 0.2495, 0.25, 0.3797], ["Cl", "4c", 0.2923, 0.25, 0.9232], ["Cl", "4c", 0.4924, 0.25, 0.4654], ["Cl", "8d", 0.1008, 0.4973, 0.6912]], "relaxed_in": "r²SCAN+U (U = 2.5 eV on Fe)", "starting_structure": "a measured one from the Crystallography Open Database"}, "ground_state": {"method": "r²SCAN+U", "program": "dft", "energy_above_hull_meV_per_atom": 0, "magnetic_order": "antiferromagnetic"}, "notes_on_the_results": {"notes": ["The Born charges, as means over directions and each element's atoms, are 1.20 for K, 3.03 for Fe, −1.38 for O, 0.71 for H and −1.10 for Cl. A line's dipole needn't follow from the mean Born charges, since their principal values run from −1.84 to −0.77 for O, from 0.23 to 1.53 for H and from −1.96 to −0.69 for Cl."]}, "run_times": {"this_property": ["r²SCAN+U finite-difference Γ-point phonons with their ground state (44 atoms, 16 k-points, spin-polarised): 18 min on 16 vCPUs (AMD EPYC).", "r²SCAN+U single point with Berry-phase polarisation, 39 runs (44 atoms, 36 k-points, spin-polarised): 30 s to 6.7 min each on 16 vCPUs, summing to 69 min.", "HSE06 single point (44 atoms, 8 k-points, spin-polarised): 2.4 min on 16 vCPUs (Intel Xeon).", "HSE06 DFPT permittivity and Born charges with their ground state (44 atoms, 8 k-points, further k-points of its own for the field's response, spin-polarised): 50 min on 32 vCPUs (Intel Xeon).", "Together these used 51 vCPU-hours."]}}